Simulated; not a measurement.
{"formula": "K2S2O6", "space_group": "P321", "property": "spin–orbit splittings at the band edges", "method": {"name": "r²SCAN with spin–orbit coupling", "program": "dft", "known_error": "In our tests on 11 semiconductors with no atom heavier than tellurium, r²SCAN's split-off energies were typically 5% under the measured ones (in Carrier and Wei, arXiv:cond-mat/0403409), while its gaps are usually too narrow, and its spin splittings have had only one test against measurement (Sakano et al., arXiv:1205.3005)."}, "notes": ["The bands, and so the gap, were made self-consistent with spin–orbit coupling, with no atom moved.", "The remaining notes are on the crystal's structure and ground state.", "The gap in r²SCAN is typically 20 to 30% too narrow, by our tests."], "caution": "The crystal's structure or ground state is in some doubt; see the notes after the results.", "values": {"r²SCAN_gap_without_the_coupling_eV": 6.01, "r²SCAN_gap_with_the_coupling_eV": 6.01, "valence_top_at": "A", "conduction_bottom_at": "A", "valence_spin_splitting_meV": 0, "valence_spin_splitting_coefficient_α_eV_Å": "under 0.05", "conduction_spin_splitting_meV": 0, "conduction_spin_splitting_coefficient_α_eV_Å": "under 0.05"}, "structure": {"cell": {"a": 9.763, "c": 6.31}, "sites": [["K", "3e", 0.2903, 0, 0], ["K", "3f", 0.616, 0, 0.5], ["S", "2c", 0, 0, 0.3263], ["S", "2d", "1/3", "2/3", 0.1057], ["S", "2d", "1/3", "2/3", 0.7623], ["O", "6g", 0.0259, 0.8703, 0.2658], ["O", "6g", 0.1672, 0.6011, 0.1615], ["O", "6g", 0.3015, 0.7928, 0.7018]], "relaxed_in": "r²SCAN", "starting_structure": "a calculated one from the Materials Project"}, "ground_state": {"method": "r²SCAN", "program": "dft", "energy_above_hull_meV_per_atom": 27, "magnetic_order": "none"}, "notes_on_the_results": {"notes": ["Without the coupling, neither edge is a threefold level that lies clear of the other bands, so no split-off energy is given.", "Spins at the valence edge: the band's two branches lie within 1 meV of each other. Near A they have no splitting that is linear in k, or one with a coefficient under 0.05 eV Å.", "Spins at the conduction edge: the band's two branches lie within 1 meV of each other. Near A they have no splitting that is linear in k, or one with a coefficient under 0.05 eV Å.", "The remaining notes are on the crystal's structure and ground state.", "The crystal's relaxation moved far from the starting structure."]}, "run_times": {"this_property": ["r²SCAN+SOC single point with band energies (30 atoms, 36 k-points, with a search for the band edges over many further k-points): 75 s on 16 vCPUs (AMD EPYC)."]}}